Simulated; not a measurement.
{"formula": "CuInO2", "space_group": "P6_3/mmc", "property": "doping limits", "method": {"name": "r²SCAN supercells of the charged native defects, at one k-point, corrected for their size, and set against HSE06's band edges", "program": "VASP 6.6.1, with our DFT code for the band edges and the permittivity, and pydefect 0.10.1 for the correction", "known_error": "Where two crystals' limits differed by 0.75 eV or more, the one with the lower value had reached the higher measured carrier density in 26 of 26 p-type pairs, mostly against three oxides, and 36 of 47 n-type ones, and in wide gaps the limits can be too hopeful by 0.7 eV or more."}, "notes": ["The limits are from vacancies of Cu, In and O; interstitial Cu, In and O; the antisites O on Cu, O on In, Cu on O, In on O, In on Cu and Cu on In. Net charges are in brackets, with any spin. With its electrons paired, each is taken at its usual charges, or, if it has none, at growing charges of both signs, up to one that is too great for it, and beyond 4 only as far as its ions' full charges lead. Unpaired electrons are tried where one of those states has a level for them. A listed state needn't be the defect's stable one anywhere in the gap, and at a high charge may include carriers that the host traps beside it. The supercell has 72 atoms, and its images lie 9.9 Å apart. There, at one mean-value k-point, away from Γ, VASP relaxed 65 defect structures with PBEsol, and then, with r²SCAN, each defect's best at each charge that it held. A relaxation stops, often at its first step in the second functional, once it is predicted to gain under 4 meV more in the first or 8 meV in the second, and that gain is counted. One that runs out of steps may have up to 50 meV left. The size correction (after Kumagai and Oba) uses a static permittivity of 6.7 to 9.0 by axis.", "A limit is the Fermi level at which the first of these native defects costs nothing, and says nothing of whether a dopant dissolves or is shallow.", "The remaining notes are on the crystal's structure and ground state.", "r²SCAN binds monovalent Cu in oxides too weakly against divalent Cu and the metal, by about 0.1 eV for each Cu atom in our test against measurement. So it makes Cu₂O unstable against CuO and Cu, though the real one is stable.", "r²SCAN puts Cu's and Ag's filled d levels too high, so such a compound's gap is typically 0.8 to 1.5 eV too narrow, and can close."], "caution": "Some of these results are doubtful; see the notes after them.", "values": {"host_band_gap_eV": 1.68, "p_type_limit_above_valence_band_eV": -0.35, "n_type_limit_below_conduction_band_eV": -0.21, "growth_for_these_limits": "the only one that competing phases leave"}, "structure": {"cell": {"a": 3.307, "c": 11.545}, "sites": [["Cu", "2c", "1/3", "2/3", 0.25], ["In", "2a", 0, 0, 0], ["O", "4f", "1/3", "2/3", 0.0916]], "relaxed_in": "r²SCAN", "starting_structure": "a calculated one from the Open Quantum Materials Database"}, "ground_state": {"method": "r²SCAN", "program": "our DFT code", "energy_above_hull_meV_per_atom": 21, "magnetic_order": "none"}, "notes_on_the_results": {"notes": ["Aligned by the mean electrostatic potential, HSE06's valence-band top lies 0.79 eV below r²SCAN's, and its conduction-band bottom 0.20 eV above r²SCAN's, whose gap is 0.69 eV with the supercell's settings. The chemical potentials are bounded by the crystal's competing phases, calculated in our DFT code with r²SCAN at 0 K, and by O₂ at 1000 K and 1 bar, with free energies from CODATA and the NIST-JANAF tables. Any lower form of its own formula is ignored. These energies put the crystal 21 meV per atom above its competing phases of other formulas, which is within the functional's error, so it is taken as level with them, which narrows the chemical potentials' range or fixes them.", "p-type limit: −0.35 eV, counted from the valence-band top into the gap, and so inside the band. Only with the Fermi level there would In on Cu (2+) cost nothing. This is with chemical potentials, counted from the elements at 0 K, of 0.00 eV for Cu, −2.31 eV for In and −1.54 eV for O, in equilibrium with elemental Cu, solid CuO from the Materials Project and solid In₂O₃ from the Materials Project.", "In that growth, with the Fermi level at the valence-band top, the formation energies, in the order in which the donors would pin it, are 0.71 eV for In on Cu (2+), 0.68 eV for interstitial Cu (+), 2.54 eV for interstitial In (3+), 2.25 eV for interstitial In (2+, spin 1/2), 3.54 eV for In on O (3+), 1.27 eV for In on Cu (+, spin 1/2), 3.99 eV for In on O (2+, spin 1/2), 2.43 eV for Cu on O (+), 2.71 eV for interstitial In (+) and 4.92 eV for In on O (+). Where a defect costs more at a greater charge, by these energies it never takes that charge with the Fermi level in the gap. In on Cu (2+) has 2 O at 2.04 Å, where Cu had 2 O at 1.83 Å, and lies 1.0 Å off the site.", "n-type limit: −0.21 eV, counted from the conduction-band bottom into the gap, and so inside the band. Only with the Fermi level there would Cu on In (−, spin 1/2) cost nothing. By HSE06's edges that is too near the edge to tell whether n-type doping is hindered. This is in the same growth.", "In that growth, with the Fermi level at the conduction-band bottom, the formation energies, in the order in which the acceptors would pin it, are 0.21 eV for Cu on In (−, spin 1/2), 0.45 eV for the Cu vacancy (−), 1.16 eV for Cu on In (2−), 2.61 eV for the In vacancy (3−), 3.75 eV for O on In (3−, spin 1), 3.55 eV for O on In (2−, spin 1/2), 3.37 eV for O on Cu (−) and 7.49 eV for O on In (−). Where a defect costs more at a greater charge, by these energies it never takes that charge with the Fermi level in the gap. Cu on In (−, spin 1/2) has 6 O at 2.05 to 2.32 Å, where In had 6 O at 2.18 Å.", "The O vacancy (2+), the O vacancy (+), O on Cu (+), O on In (+), Cu on O (3+), Cu on O (2+), In on O (5+), In on O (4+) and the In vacancy (2−) are left out, since each doesn't hold that charge here, and takes electrons from the valence band or from distant atoms. Interstitial O (2−), interstitial O (−), O on Cu (3−), O on Cu (2−), O on In (5−), O on In (4−), Cu on O (−) and In on O (−) are left out, since each doesn't hold that charge here, and gives electrons to the conduction band or to distant atoms. Whether a defect holds a charge was tested only in PBEsol or r²SCAN, so a state that is left out might be held with the Fermi level between r²SCAN's band edge and HSE06's. Both limits lie beyond r²SCAN's own band edges, so such a state could pin the Fermi level sooner. A hole or an electron in a wide orbital that is made of a band's own states is taken to move with that band's edge from r²SCAN to HSE06. The formation energies above include that change, which is 1.57 eV for O on In (−)."]}, "run_times": {"this_property": ["Our DFT code, r²SCAN single point (8 atoms, 98 k-points): 5 s on 4 vCPUs (AMD EPYC).", "Our DFT code, HSE06 single point with band energies (8 atoms, 192 k-points, bands at 2 k-points): 37 s on 16 vCPUs (AMD EPYC).", "Our DFT code, r²SCAN single point with band energies (8 atoms, 243 k-points, bands at 4 k-points): 5 s on 4 vCPUs (AMD EPYC).", "Our DFT code, r²SCAN DFPT Γ-point phonons, permittivity and Born charges with their ground state (8 atoms, 300 k-points, further k-points of its own for the field's response): 36 s on 16 vCPUs (AMD EPYC).", "pydefect, finite-size charge corrections, 87 runs: 2 to 3 s each on 4 vCPUs, summing to 3.1 min.", "Its runs, timed or not, include those on the perfect crystal, and any on an element, but not those behind its hull of competing phases."]}}